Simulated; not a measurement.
{"formula": "MoCo2B4", "space_group": "Immm", "property": "Seebeck coefficient against doping and temperature", "of": {"carriers": "electrons"}, "method": {"name": "Boltzmann equation at a constant relaxation time, on HSE06's bands with spin–orbit coupling, as our own script fitted them to its levels and r²SCAN's", "program": "The DFT code and BoltzTraP2 26.3.1", "known_error": "In our tests on five undoped semimetals at 300 K, it had the wrong sign in two, and missed the measured coefficients by 8 to 79 μV/K, while it gave another, Fe₂VAl, a false gap of about 1 eV. In later tests with the DFT code on ScAs and WSi₂, whose bands overlap by over 1 eV, it had the right signs, and missed their small coefficients by up to 7 μV/K. Our only test on a doped crystal whose bands overlap by over 0.1 eV in r²SCAN was Cu₃SbSe₄, which is really a semiconductor, and there it missed measured coefficients by up to 370 μV/K."}, "notes": ["Each mass is that of one parabolic band with as many electrons and the same conductivity or Seebeck coefficient. Those are of the electrons alone, and count the undoped crystal's own among them.", "The values without an axis are for grains of all orientations side by side.", "While one sign of carrier conducts, the coefficient depends on how the relaxation time changes with energy, and not on its length. The second set of values has scattering in proportion to the density of states, which in doped crystals missed measurements by more, nearly always falling short, and sometimes had the wrong sign. Among undoped semimetals it had the measured sign in CoSi, NbP, NbAs, TaAs and ScAs, but on r²SCAN's bands not in Fe₂VAl.", "Doping only moves the Fermi level in the static crystal's bands, which is crude at 10²¹ per cm³. Phonon drag and polarons are left out, and whether the crystal can be so doped or so heated isn't calculated.", "The remaining notes are on the crystal's structure and ground state.", "r²SCAN puts the magnetic metals Cr, Fe and Co too low in energy beside many of their compounds, so one that has been made can seem unstable, most of all where that element is among its competing phases."], "caution": "Some of these results are doubtful; see the notes after them.", "structure": {"cell": {"a": 3.013, "b": 3.045, "c": 12.366}, "sites": [["Mo", "2a", 0, 0, 0], ["Co", "4j", 0.5, 0, 0.1855], ["B", "4i", 0, 0, 0.425], ["B", "4j", 0.5, 0, 0.3477]], "relaxed_in": "r²SCAN", "starting_structure": "a calculated one from the Materials Project"}, "values": {"seebeck_coefficient_microvolt_per_K": null}, "ground_state": {"method": "r²SCAN", "program": "dft", "energy_above_hull_meV_per_atom": 12, "magnetic_order": "none"}, "notes_on_the_results": {"notes": ["The interpolation misses further points by about 24 meV, which is more than our check allows. So the figures are only a guide, and aren't counted as this crystal's values.", "The bands are r²SCAN's, corrected by a fit to HSE06's own levels at 84 k-points. Near the edges the fit misses a point that is left out of it by about 8 meV, on average.", "The bands have an overlap of 1.63 eV, against an overlap of 1.20 eV in r²SCAN with spin–orbit coupling. A narrow gap or an overlap can change much with the method, and these results with it.", "Within 0.3 eV of their bottom, the conduction bands have minima at a point near k = (0.4, 0, 1) (2 valleys). Here k is in the reciprocal axes of the conventional cell. Valleys with a barrier of under 15 meV between them count as one.", "BoltzTraP2 interpolated the bands from 642 k-points that symmetry leaves distinct, and misses further points in and around the overlap by about 24 meV.", "If the real crystal has a gap, even HSE06 may leave it too narrow or closed, since the structure was relaxed without one, which can move the bonds that set it.", "The undoped crystal's own electrons and holes change the coefficient by 10 μV/K or more up to 10²¹ per cm³ at 300 K, up to 10²¹ at 600 K and up to 10²¹ at 900 K, and the second set's often at heavier doping and lower temperature too. Those values hang on the overlap, and on giving electrons and holes the same relaxation time.", "The undoped values hang on the overlap, and the coefficient above all on the assumption that electrons and holes have the same relaxation time. At 300, 600 and 900 K the two sets disagree even in its sign, so the bands alone don't settle it.", "The highest power factor is sought among the dopings of 10¹⁷ to 10²¹ per cm³ that give the coefficient the carriers' own sign, and leave the Fermi level within 0.5 eV of the overlap. At 300, 600 and 900 K it is still rising at one of those limits. At 300, 600 and 900 K its coefficient is under 100 μV/K in size, so the carriers' own conduction of heat would leave a poor thermoelectric."]}, "run_times": {"this_property": ["r²SCAN+SOC single point with band energies, 8 runs (7 atoms, 1,125 k-points): from 13 s (bands at 128 k-points) to 16 s (bands at 89 k-points) on 16 vCPUs (AMD EPYC), summing to 1.9 min.", "Gaussian-process model of a hybrid's correction to the bands, 4 runs: 1 to 2 s each on 4 vCPUs (AMD EPYC), summing to 5 s.", "HSE06+SOC single point with band energies, 3 runs (7 atoms, 147 k-points, light settings): from 5.0 min (bands at 16 k-points) to 6.8 min (bands at 20 k-points) on 16 vCPUs (AMD EPYC), summing to 17 min.", "BoltzTraP2, band interpolation and Boltzmann transport (7 atoms, 9 bands, 642 irreducible k-points): 14 s on 4 vCPUs (AMD EPYC).", "BoltzTraP2, band interpolation and search for valleys (7 atoms, 9 bands, 642 irreducible k-points): 8 s on 4 vCPUs (AMD EPYC).", "Together these used 5.0 vCPU-hours."]}}